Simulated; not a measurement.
{"material": "amorphous Ge₂₃Se₄₇Te₃₀", "family": "selector and phase-change alloys", "design": {"base": "Se", "second": "Te", "second_percent": 30, "third": "Ge", "third_percent": 23, "fourth": null, "fourth_percent": 0}, "nominal_atomic_percent": {"Ge": 23.0, "Se": 47.0, "Te": 30.0}, "method": "One cell of this glass, which learned potentials quenched from the melt and DFT then relaxed. One cell's values scatter about the glass's. The melts were cooled under a load, which was chosen to bring six trial glasses near their measured densities. So fast a quench leaves more disorder than a real glass has, and the composition may really crystallise or unmix. VASP then calculated the cells in r²SCAN+rVV10 at one k-point, without spin. A cell counts as relaxed if no force is over 0.15 eV/Å. A learned potential proposes how the ions follow a strain or a field, and directions in which it slides are pinned. That can leave one cell's modulus a fifth too high. The moduli are Voigt's averages, an upper bound. Neighbours are counted within 0.4 Å of the sum of their covalent radii but not across four-membered rings, and their means are over the atoms. The mean bond length averages each kind of bond's median. The formation energy is from the elements' crystals and molecules, whose runs had their own cutoff and k-meshes, with no correction. The electrons' responses are plain r²SCAN's. The spectrum is of independent electrons on a finer mesh, with the empty bands raised by HSE06's shift. Tauc's line is fitted where α is 100,000 to 400,000 per cm. The index is at 1550 nm, from that spectrum alone. The index leaves out the defects' absorption, below the Tauc gap or under 0.25 eV in r²SCAN. A nearly gapless cell's index can be a fifth from the others'.", "check_against_measurements": {"summary": "Against measurements on chalcogenide films and glasses, this method's mean error, and its root-mean-square error in a change, were: density 3% low and 4% (32 cases, and 1 with no value); Young's modulus 14% low and 20% (32 cases); index 7% high and 11% (18 cases); dielectric constant κ 4% high and 24% (8 cases, and 2 with no value); Tauc gap 22% low and 29% (27 cases). Over amorphous materials of all sorts, they were 1% high and 2% for 50 bond lengths, and 1% high and 13% for 53 coordination numbers. Between like materials the Tauc gap did no better than predicting no change. There were too few cases to judge dielectric constant κ. No formation energy or thermal conductivity was compared.", "properties": {"density": {"bar": "met", "least_change_taken_as_resolved": "10%"}, "Young's modulus": {"bar": "missed, with an error in a change of 20%, against a bar of 13% and 44% for predicting no change", "least_change_taken_as_resolved": "22%"}, "refractive index": {"bar": "missed, with an error in a change of 11%, against a bar of 3.5% and 22% for predicting no change", "least_change_taken_as_resolved": "13%"}, "mean bond length": {"bar": "missed, with an error in a change of 2.7% among films, against a bar of 2% and 22% for predicting no change", "least_change_taken_as_resolved": "4%"}, "mean coordination number": {"bar": "missed, with an error in a change of 13% (15% among films), against a bar of 10% and 69% for predicting no change", "least_change_taken_as_resolved": "17%"}}, "failed": {"Tauc gap, between like materials": "an error in a change of 29%, against a bar of 9% and 24% for predicting no change"}}, "atoms_in_the_cell": {"Ge": 23, "Se": 47, "Te": 30}, "density_g_per_cm3": 4.636, "youngs_modulus_gpa": 18.106, "mean_coordination": 2.52, "mean_bond_length_angstrom": 2.492, "formation_energy_ev_per_atom": -0.093, "bulk_modulus_gpa": 12.917, "shear_modulus_gpa": 7.149, "failures": [], "structure_from_the_learned_potential": {"cubic_cell_side_angstrom": 14.837, "positions_angstrom": {"Ge": [[10.954, 2.894, 7.419], [8.405, 0.598, 8.774], [3.693, 5.492, 8.262], [8.19, 3.475, 1.545], [1.837, 3.61, 5.896], [10.706, 5.953, 9.29], [1.925, 11.313, 11.069], [4.268, 11.1, 6.275], [11.202, 2.791, 3.57], [9.729, 9.193, 10.763], [1.132, 11.965, 7.93], [5.739, 8.399, 7.801], [6.222, 6.538, 1.135], [13.549, 8.328, 0.731], [11.369, 5.528, 1.417], [13.723, 12.628, 12.947], [7.082, 14.758, 0.23], [3.944, 12.987, 0.955], [4.311, 9.385, 0.492], [12.165, 7.893, 11.946], [6.091, 14.244, 6.168], [10.442, 2.839, 11.098], [4.601, 2.645, 6.34]], "Se": [[4.022, 7.227, 6.678], [5.114, 10.638, 8.442], [7.608, 12.718, 5.2], [7.81, 8.247, 1.463], [5.368, 3.769, 8.259], [12.213, 11.339, 14.296], [3.973, 6.334, 10.449], [11.276, 7.88, 1.24], [9.914, 7.845, 12.731], [14.114, 7.857, 13.285], [1.083, 11.795, 13.241], [12.751, 6.127, 10.444], [6.077, 5.776, 13.72], [3.251, 10.948, 1.986], [5.832, 13.859, 2.082], [2.567, 1.479, 6.704], [9.043, 1.886, 3.081], [13.099, 12.98, 10.704], [13.297, 14.622, 14.185], [13.342, 4.566, 0.69], [7.369, 8.839, 6.114], [11.99, 9.878, 10.671], [0.334, 10.397, 9.553], [3.758, 9.819, 11.493], [8.127, 10.805, 10.527], [9.431, 7.879, 8.76], [3.841, 4.272, 4.786], [1.405, 4.924, 7.842], [1.976, 10.495, 6.251], [6.898, 2.303, 14.781], [12.052, 1.806, 5.598], [11.169, 5.228, 7.074], [0.209, 7.001, 2.012], [6.185, 1.476, 5.038], [9.126, 4.696, 10.484], [6.768, 4.922, 2.793], [3.043, 8.668, 13.398], [1.298, 4.328, 11.312], [0.084, 3.501, 4.338], [8.629, 2.426, 7.291], [9.555, 4.729, 0.062], [4.61, 12.293, 13.592], [4.097, 7.385, 1.775], [10.997, 5.137, 3.734], [6.213, 14.562, 8.524], [11.535, 3.025, 13.176], [3.934, 13.389, 5.755]], "Te": [[5.625, 9.752, 4.484], [9.753, 14.151, 5.467], [1.82, 5.207, 13.767], [10.282, 13.671, 8.386], [6.397, 7.098, 9.943], [2.828, 13.274, 9.535], [14.327, 13.76, 6.966], [1.486, 3.659, 2.166], [3.351, 1.699, 2.449], [12.338, 2.153, 9.462], [11.25, 11.918, 4.736], [1.914, 14.606, 1.008], [4.231, 4.048, 14.22], [8.33, 1.252, 11.31], [2.692, 2.229, 11.165], [5.568, 14.522, 12.905], [14.135, 7.794, 5.836], [9.502, 13.934, 0.288], [12.927, 1.969, 1.818], [10.704, 14.011, 11.361], [9.062, 12.201, 12.741], [11.578, 8.514, 5.176], [13.805, 10.822, 1.425], [0.388, 13.912, 4.298], [10.881, 10.405, 7.054], [0.784, 8.821, 3.75], [13.957, 1.872, 12.837], [6.782, 10.042, 14.766], [12.898, 14.053, 2.852], [0.615, 0.368, 10.829]]}}, "structure_relaxed_by_dft": {"cubic_cell_side_angstrom": 14.887, "positions_angstrom": {"Ge": [[11.038, 2.928, 7.421], [8.454, 0.654, 8.781], [3.635, 5.482, 8.428], [8.257, 3.486, 1.545], [1.854, 3.679, 5.913], [10.803, 6.007, 9.27], [1.892, 11.29, 11.094], [4.304, 11.239, 6.302], [11.268, 2.791, 3.56], [9.728, 9.175, 10.793], [1.075, 12.038, 7.882], [5.522, 8.472, 7.993], [6.295, 6.527, 1.095], [13.597, 8.386, 0.727], [11.437, 5.547, 1.391], [13.723, 12.673, 12.923], [7.189, 14.804, 0.21], [3.975, 13.05, 0.924], [4.378, 9.419, 0.476], [12.182, 7.91, 12.008], [6.112, 14.399, 6.178], [10.612, 2.865, 11.094], [4.652, 2.772, 6.331]], "Se": [[3.598, 7.452, 7.102], [5.082, 10.825, 8.499], [7.58, 12.8, 5.266], [7.848, 8.274, 1.434], [5.459, 3.92, 8.224], [12.248, 11.396, 14.335], [3.933, 6.166, 10.68], [11.321, 7.91, 1.2], [9.918, 7.812, 12.765], [14.143, 7.875, 13.339], [1.04, 11.821, 13.238], [12.829, 6.185, 10.469], [6.145, 5.756, 13.734], [3.294, 11.001, 1.951], [5.904, 13.892, 2.025], [2.65, 1.559, 6.723], [9.105, 1.874, 3.064], [13.07, 12.999, 10.679], [13.379, 14.705, 14.147], [13.402, 4.603, 0.672], [7.152, 8.716, 6.266], [11.982, 9.885, 10.725], [0.324, 10.449, 9.52], [3.737, 9.802, 11.502], [8.122, 10.8, 10.593], [9.431, 7.884, 8.778], [3.847, 4.43, 4.83], [1.36, 4.882, 7.931], [1.992, 10.674, 6.162], [6.955, 2.301, 14.826], [12.091, 1.797, 5.603], [11.346, 5.254, 7.079], [0.252, 7.065, 1.974], [6.238, 1.585, 5.038], [9.245, 4.661, 10.404], [6.787, 4.908, 2.777], [3.088, 8.678, 13.454], [1.493, 4.123, 11.376], [0.096, 3.408, 4.363], [8.71, 2.449, 7.254], [9.586, 4.767, 0.07], [4.563, 12.374, 13.58], [4.169, 7.416, 1.748], [11.028, 5.14, 3.707], [6.229, 14.743, 8.531], [11.772, 3.129, 13.157], [3.955, 13.528, 5.774]], "Te": [[5.502, 9.69, 4.578], [9.773, 14.174, 5.513], [1.825, 5.177, 13.728], [10.279, 13.709, 8.447], [6.261, 7.156, 10.113], [2.809, 13.334, 9.586], [14.284, 13.774, 6.974], [1.464, 3.644, 2.191], [3.386, 1.735, 2.475], [12.427, 2.079, 9.431], [11.258, 11.942, 4.77], [1.94, 14.654, 1.098], [4.262, 4.078, 14.314], [8.425, 1.341, 11.308], [2.771, 1.934, 11.892], [5.732, 14.504, 12.889], [14.22, 7.874, 5.803], [9.583, 13.927, 0.31], [13.005, 1.923, 1.847], [10.73, 14.062, 11.423], [9.072, 12.245, 12.777], [11.603, 8.46, 5.255], [13.848, 10.885, 1.422], [0.306, 13.932, 4.267], [10.756, 10.37, 7.027], [0.767, 8.916, 3.68], [14.03, 1.922, 12.828], [6.834, 9.925, 14.655], [12.83, 14.146, 2.874], [0.862, 0.215, 10.725]]}}, "run_times": ["melt and quench on a learned NEP in LAMMPS, and an anneal on PET-MAD-S 1.6, 6 runs (100 atoms): 923 to 1,603 s each on 4 vCPUs (AMD EPYC).", "r²SCAN+rVV10 relaxation in VASP, 6 runs (100 atoms): 519 to 2,143 s each on 16 vCPUs (AMD EPYC, Intel Xeon).", "r²SCAN response to a field in VASP, 4 runs (100 atoms): 2,645 to 12,411 s each on 16 vCPUs (AMD EPYC).", "r²SCAN+rVV10 force constants in VASP, 3 runs (100 atoms): 581 to 855 s each on 16 vCPUs (AMD EPYC).", "r²SCAN+rVV10 elastic constants in VASP, 6 runs (100 atoms): 899 to 2,719 s each on 16 vCPUs (AMD EPYC, Intel Xeon).", "HSE06 levels in VASP, 4 runs (100 atoms): 174 to 472 s each on 16 vCPUs (AMD EPYC, Intel Xeon).", "r²SCAN optical spectrum in VASP, 4 runs (100 atoms): 821 to 1,226 s each on 16 vCPUs (AMD EPYC)."]}